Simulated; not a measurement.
{"formula": "CaB6", "space_group": "Pm-3m", "property": "Seebeck coefficient against doping and temperature", "of": {"carriers": "electrons"}, "method": {"name": "Boltzmann equation at a constant relaxation time, on r²SCAN's bands with spin–orbit coupling", "program": "The DFT code and BoltzTraP2 26.3.1", "known_error": "In our tests on six undoped semimetals at 300 K, it had the wrong sign in four, and missed the measured coefficients by 9 to 177 μV/K. In later tests with the DFT code on ScAs and WSi₂, whose bands overlap by over 1 eV, it had the right signs, and missed their small coefficients by up to 7 μV/K. In our tests on 18 doped crystals with gaps under 1 eV in r²SCAN, it missed 76 measured coefficients by 24 μV/K in the median, and nine in ten by under 100."}, "notes": ["BoltzTraP2 interpolated the bands from 158 k-points that symmetry leaves distinct, and misses further points near the edges by about 2 meV.", "Each mass is that of one parabolic band with as many electrons and the same conductivity or Seebeck coefficient. Those are of the electrons alone, and count the undoped crystal's own among them.", "While one sign of carrier conducts, the coefficient depends on how the relaxation time changes with energy, and not on its length. The second set of values has scattering in proportion to the density of states, which in doped crystals missed measurements by more, nearly always falling short, and sometimes had the wrong sign. Among undoped semimetals it had the measured sign in CoSi, NbP, NbAs, TaAs and ScAs, but on r²SCAN's bands not in Fe₂VAl.", "Doping only moves the Fermi level in the static crystal's bands, which is crude at 10²¹ per cm³. Phonon drag and polarons are left out, and whether the crystal can be so doped or so heated isn't calculated."], "caution": "Some of these results are doubtful; see the notes after them.", "values": {"net_doping_per_cm3": [1e+18, 1e+19, 1e+20, 1e+21], "seebeck_coefficient_microvolt_per_K": {"300 K": [16, 0, -68, -19], "600 K": [17, 7, -70, -39], "900 K": [16, 9, -49, -57]}, "seebeck_coefficient_with_scattering_by_density_of_states_microvolt_per_K": {"300 K": [-31, -42, -48, -10], "600 K": [-38, -42, -65, -20], "900 K": [-47, -49, -65, -30]}, "conductivity_over_relaxation_time_1e18_per_ohm_m_s": {"300 K": [5.9, 5.9, 10, 84], "600 K": [11, 11, 13, 84], "900 K": [17, 17, 19, 84]}, "undoped_seebeck_coefficient_microvolt_per_K": {"300 K": 17, "600 K": 18, "900 K": 16}, "undoped_seebeck_coefficient_with_scattering_by_density_of_states_microvolt_per_K": {"300 K": -30, "600 K": -37, "900 K": -46}, "undoped_conductivity_over_relaxation_time_1e18_per_ohm_m_s": {"300 K": 5.9, "600 K": 11, "900 K": 17}, "undoped_carriers_of_each_sign_per_cm3": {"300 K": 2.7e+19, "600 K": 5.6e+19, "900 K": 9.6e+19}, "fermi_level_above_the_conduction_band_bottom_eV": {"300 K": [0.01, 0.02, 0.09, 0.51], "600 K": [0.02, 0.03, 0.09, 0.51], "900 K": [0.04, 0.04, 0.09, 0.5]}, "conductivity_mass_in_electron_masses": {"300 K": [0.25, 0.25, 0.28, 0.33], "600 K": [0.28, 0.28, 0.29, 0.34], "900 K": [0.29, 0.29, 0.3, 0.34]}, "seebeck_mass_in_electron_masses": {"300 K": [0.61, 0.61, 0.59, 0.64], "600 K": [0.6, 0.6, 0.61, 0.65], "900 K": [0.61, 0.61, 0.62, 0.64]}, "highest_power_factor_over_relaxation_time_1e10_W_per_m_K2_s": {"300 K": 5.5, "600 K": 16, "900 K": 30}, "doping_at_that_power_factor_per_cm3": {"300 K": 2e+20, "600 K": 3e+20, "900 K": 6e+20}, "seebeck_coefficient_at_that_power_factor_microvolt_per_K": {"300 K": -59, "600 K": -74, "900 K": -77}, "overlap_of_these_bands_eV": 0.02}, "structure": {"cell": {"a": 4.137}, "sites": [["Ca", "1a", 0, 0, 0], ["B", "6f", 0.2019, 0.5, 0.5]], "relaxed_in": "r²SCAN", "starting_structure": "a measured one from the Crystallography Open Database"}, "ground_state": {"method": "r²SCAN", "program": "dft", "energy_above_hull_meV_per_atom": 0, "magnetic_order": "none"}, "notes_on_the_results": {"notes": ["The undoped crystal's own electrons and holes change the coefficient by 10 μV/K or more up to 10²⁰ per cm³ at 300 K, up to 10²⁰ at 600 K and up to 10²⁰ at 900 K, and the second set's often at heavier doping and lower temperature too. Those values, of which some even have their sign reversed, hang on the overlap, and on giving electrons and holes the same relaxation time. r²SCAN can close a real gap. HSE06 gives these bands a gap of 0.37 eV.", "The bands have an overlap of 0.02 eV, against a gap or overlap of under 0.05 eV without spin–orbit coupling. A narrow gap or an overlap can change much with the method, and these results with it.", "Within 0.3 eV of their bottom, the conduction bands have minima at a point near k = (0.5, 0.03, 0) (3 valleys). Here k is in the reciprocal axes of the conventional cell. Valleys with a barrier of under 15 meV between them count as one.", "If the real crystal has a gap, even HSE06 may leave it too narrow or closed, since the structure was relaxed without one, which can move the bonds that set it.", "The undoped values hang on the overlap, and the coefficient above all on the assumption that electrons and holes have the same relaxation time. At 300, 600 and 900 K the two sets disagree even in its sign, so the bands alone don't settle it.", "The highest power factor is sought among the dopings of 10¹⁷ to 10²¹ per cm³ that give the coefficient the carriers' own sign, and leave the Fermi level within 0.5 eV of the overlap. At 300, 600 and 900 K its coefficient is under 100 μV/K in size, so the carriers' own conduction of heat would leave a poor thermoelectric.", "The remaining notes are on the crystal's structure and ground state.", "The ground state's bands, in r²SCAN, touch or overlap only slightly, and that functional can close a real gap."]}, "run_times": {"this_property": ["r²SCAN+SOC single point with band energies, 3 runs (7 atoms, 686 k-points): from 4 s (bands at 35 k-points) to 7 s (bands at 53 k-points) on 16 vCPUs (AMD EPYC), summing to 17 s.", "r²SCAN+SOC single point with band energies (7 atoms, 686 k-points, bands at 22 k-points): 13 s on 4 vCPUs (AMD EPYC).", "BoltzTraP2, band interpolation and Boltzmann transport (7 atoms, 4 bands, 158 irreducible k-points): 22 s on 4 vCPUs (AMD EPYC).", "BoltzTraP2, band interpolation and search for valleys (7 atoms, 4 bands, 158 irreducible k-points): 22 s on 4 vCPUs (AMD EPYC).", "Together these used 8.3 vCPU-minutes."]}}